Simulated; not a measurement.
{"formula": "CdP4", "space_group": "P2_1/c", "property": "the gap's shift by zero-point motion and by warming, and its slope", "method": {"name": "the gap with temperature, starting from the crystal as relaxed in r²SCAN", "program": "VASP 6.6.1; our DFT code; the learned potential PET-OMAD", "settings": {"functional": "r2SCAN"}, "run_in": "r²SCAN", "in_general": "Second-order perturbation theory (Allen, Heine and Cardona, non-adiabatic) shifts the ground state's band edges by PBEsol's or r²SCAN's harmonic phonons, corrected for long polar waves. Thermal expansion comes from a learned potential, which relaxes the crystal itself, and its effect from the ground state's method. Anharmonicity, spin–orbit coupling and excitons are omitted. PBE's zero-point shifts mostly lie within 25% of measured ones (Miglio and others, 2020), and slopes are usually too gentle. A run that names no functional takes r²SCAN where the tool allows that for the crystal, and otherwise PBEsol. In our tests on 15 crystals, r²SCAN's zero-point shifts were 40% over measured ones at the median. PBEsol's shifts are ABINIT's or Quantum ESPRESSO 7.5's, with our own pseudopotentials. r²SCAN's are VASP's, from displaced supercells. Our scripts join the sums and work out α, the expansion, supercells' force constants and, outside ABINIT, the longest waves."}, "caution": "Some of these results are doubtful; see the notes after them.", "structure": {"cell": {"a": 5.29, "b": 5.176, "c": 7.662, "beta": 99.48}, "sites": [["Cd", "2a", 0, 0, 0], ["P", "4e", 0.2622, 0.2104, 0.7517], ["P", "4e", 0.3995, 0.602, 0.1002]], "relaxed_in": "r²SCAN", "starting_structure": "a measured one from the Crystallography Open Database"}, "values": {"zero-point_shift_of_the_gap_with_r²SCAN's_phonons_in_meV": null, "shift_of_the_gap_at_300_K_from_the_static_crystal's_with_r²SCAN's_phonons_in_meV": null, "change_of_the_gap_with_temperature_near_300_K_with_r²SCAN's_phonons_in_meV/K": null, "change_of_the_gap_with_temperature_near_300_K_at_a_fixed_lattice_with_r²SCAN's_phonons_in_meV/K": -0.239, "zero-point_shift_of_the_gap_at_a_fixed_lattice_with_r²SCAN's_phonons_in_meV": -59, "shift_of_the_gap_at_300_K_at_a_fixed_lattice_with_r²SCAN's_phonons_in_meV": -109, "band_gap_at_300_K_with_r²SCAN's_phonons_in_eV": null, "Fröhlich_coupling_α_of_the_more_strongly_coupled_carrier_with_r²SCAN's_phonons": 1.2}, "notes_on_the_results": {"notes": ["The gap with temperature, by the non-adiabatic theory of Allen, Heine and Cardona in VASP, with r²SCAN's electrons and harmonic phonons in the ground state's own cell. Between the ground state's band edges this calculation has a gap of 0.65 eV.", "At a fixed lattice, zero-point motion moves the valence edge (at Γ) by +6 meV and the conduction edge (at a point near k = (0.11, 0, −0.21)) by −53, and so the gap by −59. At 300 K these are −12, −121 and −109 meV.", "For comparison, the long-range field of polar phonons alone would bind a hole by 9 meV (α = 0.85, with ⟨√m⟩² = 0.26 electron masses), and an electron by 13 meV (α = 1.2, with ⟨√m⟩² = 0.51 electron masses). That is Fröhlich's αħω, with ε∞ = 11.3, ε₀ = 22.7 and a mean polar phonon of 11 meV. The Born charges and ε∞ are by perturbation theory in our DFT code, with r²SCAN.", "The phonons' mean energy is 31 meV. The atoms' root mean square displacements along one axis at 0 and 300 K are, in pm: P 5.0 and 9.1; Cd 5.3 and 17.1.", "The thermal expansion is left out, since in the learned potential PET-OMAD, which relaxes the structure in place of DFT, some modes change so steeply with strain that the approximation fails by 300 K, as it does near a soft mode or in a very anharmonic crystal. Taken at face value it gives a mean linear coefficient of 13.1 × 10⁻⁶/K.", "Without the expansion there are no totals. At a fixed lattice, the gap changes by −0.239 meV/K near 300 K.", "The phonons were calculated in one supercell, of 40 atoms and with one wave vector for its electrons, and interpolated to a mesh of 18×14×10, with a correction for longer polar waves. Halving that mesh moves the shifts at 0 and 300 K by 16 and 3 meV, and the slope by 0.06 meV/K. The sum's broadening, of 20 meV, makes the polar phonons' part of the slope a tenth or two too steep."]}, "run_times": {"this_calculation": ["Our DFT code, r²SCAN single point (10 atoms, 108 k-points): 7 s on 4 vCPUs (AMD EPYC).", "Our DFT code, r²SCAN DFPT permittivity and Born charges with their ground state (10 atoms, 108 k-points, 576-point k-mesh for the field's response in a reduced basis, 1,344-point k-mesh for the sum of the electric susceptibility): 2.6 min on 16 vCPUs (Intel Xeon).", "The learned potential PET-OMAD, relaxation, and quasi-harmonic phonons in supercells (10-atom unit cell): 2.1 min on 4 vCPUs (AMD EPYC).", "Our DFT code, r²SCAN single point with band energies, 4 runs (10 atoms, 108 k-points): from 7 s (bands at 1 k-point) to 12 s (bands at 15 k-points) on 4 vCPUs (Intel Xeon), summing to 33 s."]}}